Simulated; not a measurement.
{"formula": "PrCu3Ru4O12", "space_group": "Im-3", "property": "magnetic ground state among collinear orders", "method": {"name": "r²SCAN+U (U = 3 eV on Cu)", "program": "our DFT code", "known_error": "It can choose the wrong order, or give one to a crystal that really has none, and on three antiferromagnets of divalent Cu in our tests, r²SCAN with a U made the strongest coupling 1.3 to 1.9 times the measured one. Its competing phases and elements may have used one too. Put on one zero, their energies agreed within 0.13 meV per atom in nine of ten, but about one magnetic run in fifty ended in another state."}, "notes": ["The moments are spins alone, and a site's is that within a sphere whose radius is about 0.4 of its atom's shortest bond. That holds only a third to three quarters of a 4d or 5d ion's spin.", "Pr is calculated as trivalent, with its 4f electrons held in the core, so their moment and levels are left out. Its PAW file is pslibrary's, regenerated with an added f projector that was set by agreement with VASP."], "caution": "Some of these results are doubtful; see the notes after them.", "values": {"magnetic_order_without_4f_moments": "ferrimagnetic", "kind_of_order_is_decided_in_this_method": false, "net_moment_without_4f_moments_μB_per_formula_unit": 8.0, "magnetisation_without_4f_moments_T": 0.44, "site_moments_without_4f_moments_μB": {"Cu": [0.55, -0.56], "Ru": 1.02, "O": [0.21, 0.08]}, "spin_polarisation_at_fermi_level_percent_without_4f_moments": -100, "whole_band_gap_of_the_insulating_spin_eV": 0.81, "list_of_orders": [{"order": "the ground state's order (spins opposed in 1/3 of the Cu–Ru pairs at 3.25 Å and none of the Ru–Ru pairs at 3.75 Å)", "energy_meV_per_magnetic_atom": -6.9}, {"order": "parallel spins", "energy_meV_per_magnetic_atom": 0}, {"order": "spins opposed in 2/3 of the Cu–Ru pairs at 3.25 Å and none of the Ru–Ru pairs at 3.75 Å", "energy_meV_per_magnetic_atom": 0.7}, {"order": "Cu opposed to Ru (spins opposed in all of the Cu–Ru pairs at 3.25 Å and none of the Ru–Ru pairs at 3.75 Å)", "energy_meV_per_magnetic_atom": 13.2}]}, "structure": {"cell": {"a": 7.49}, "sites": [["Pr", "2a", 0, 0, 0], ["Cu", "6b", 0, 0.5, 0.5], ["Ru", "8c", 0.25, 0.25, 0.25], ["O", "24g", 0, 0.175, 0.3043]], "relaxed_in": "r²SCAN+U (U = 3 eV on Cu)", "starting_structure": "a calculated one from the Materials Project"}, "ground_state": {"method": "r²SCAN+U", "program": "our DFT code", "energy_above_hull_meV_per_atom": 18}, "notes_on_the_results": {"notes": ["By their coarse meshes of k-points, the list's energies can be several meV off.", "The polarisation is averaged over about 0.1 eV, and is negative since it favours the minority spin.", "The magnetic order is undecided, since the lowest states are too close to rank with confidence. One of them has a net moment of 6.0 μB per formula unit, and the values are for another. Spins are opposed in 1/3 of the Cu–Ru pairs at 3.24 Å and in 2/3 of the Cu–Cu pairs at 3.75 Å.", "This is the lowest state found from 15 collinear starts. The list's distances and energies, per Cu or Ru atom, are from rougher runs with fewer k-points, on the structure relaxed from parallel spins. With the two compared states relaxed and with the full k-points, this state lies 5.4 meV per Cu or Ru atom below parallel spins. The list leaves out further states, from +19.3 up.", "The electrons with a U may settle in several states, and this is the lowest that a search found in this cell.", "It is a half-metal, with its gap in the majority spin.", "The crystal comes out as a metal with its U, which suits insulators: a U favours moments, and an order of charges or orbitals that would open a gap can be missed.", "The ground state leaves out spin–orbit coupling, which is strong on Ru, and can change or remove the moments, and with them the order and any gap."]}}